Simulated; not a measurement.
{"formula": "Fe2CoSi", "space_group": "Pmmm", "property": "relaxed structure and formation energy", "method": {"name": "r²SCAN", "program": "dft", "known_error": "On magnetic metals in our tests, it missed measured formation enthalpies by 0.08 eV per atom and volumes by 2% on average. Its competing phases and elements may have used any of our builds. Put on one zero, their energies agreed within 0.13 meV per atom in nine of ten, but about one magnetic run in fifty ended in another state."}, "notes": ["A learned potential took the relaxation's first steps, and DFT finished it. No distortion of lower symmetry was looked for, except any that an order of spins or orbitals brings, so the crystal may be unstable against one.", "The hull is built from a list of measured and predicted phases of these elements, in the same method. Most of those were relaxed by a learned potential and then loosely by DFT, which in a few left the potential's cell as it was.", "In our tests the cohesive energies of 22 transition metals missed by 0.4 eV per atom on average, and a compound carries its elements' errors in proportion.", "The states at the Fermi level are averaged over about 0.1 eV.", "A label such as Fe1 counts that element's sites, in the structure's order.", "The formation energy is relative to ferromagnetic bcc Fe, ferromagnetic fcc Co (lower in r²SCAN than its usual form) and diamond Si.", "r²SCAN puts the magnetic metals Cr, Fe and Co too low in energy beside many of their compounds, so one that has been made can seem unstable, most of all where that element is among its competing phases. In our tests, the formation energies of CoSb, Co₂P, Zr₂Co, HfCo₂, FeGe, FeSi and Cr₃Si lay about 0.1 to 0.2 eV per atom above measured ones, but those of Pt's alloys with Cr or Fe (CrPt₃, FePt, FePt₃ and Fe₃Pt) lay about as far below.", "r²SCAN can give a metal moments that are too large, or that the real one lacks, and can choose the wrong order."], "structure": {"cell": {"a": 2.839, "b": 3.918, "c": 3.946}, "sites": [["Fe", "1a", 0, 0, 0], ["Fe", "1f", 0.5, 0.5, 0], ["Co", "1d", 0.5, 0, 0.5], ["Si", "1g", 0, 0.5, 0.5]], "relaxed_in": "r²SCAN", "before_relaxation": {"source": "a calculated one from the Alexandria database", "space_group": "Pmmm", "cell": {"a": 2.86, "b": 3.924, "c": 3.926}, "sites": [["Fe", "1a", 0, 0, 0], ["Fe", "1f", 0.5, 0.5, 0], ["Co", "1d", 0.5, 0, 0.5], ["Si", "1g", 0, 0.5, 0.5]]}}, "values": {"formation_energy_eV_per_atom": -0.252, "energy_above_hull_meV_per_atom": 76, "cohesive_energy_eV_per_atom": 4.93, "band_gap_eV": 0.0, "states_at_fermi_level_per_eV_per_atom": 0.54, "unenhanced_sommerfeld_coefficient_mJ_per_K2_per_mol_of_atoms": 1.26, "density_g_per_cm3": 7.52, "volume_Å3_per_atom": 10.97, "magnetic_order": "ferromagnetic", "kind_of_order_is_decided_in_this_method": true, "net_moment_μB_per_formula_unit": 5.71, "dimensions_of_bonding": 3, "is_polar": false, "nearest_neighbours_Å": {"Co–Si": 2.42, "Fe–Fe": 2.42}, "neighbours": {"Fe1": "6 Fe (4 at 2.42 and 2 at 2.84 Å), 4 Co at 2.43 Å and 4 Si at 2.78 Å", "Fe2": "6 Fe (4 at 2.42 and 2 at 2.84 Å), 4 Si at 2.43 Å and 4 Co at 2.78 Å", "Co": "4 Si at 2.42 Å, 8 Fe (4 at 2.43 and 4 at 2.78 Å) and 2 Co at 2.84 Å", "Si": "4 Co at 2.42 Å, 8 Fe (4 at 2.43 and 4 at 2.78 Å) and 2 Si at 2.84 Å"}, "lowest_mixture_of_other_formulas": [{"formula": "Fe3Co3Si2", "space_group": "R3m", "share_of_atoms": 0.667, "formation_energy_eV_per_atom": -0.383, "structure_is_from": "the Materials Project"}, {"formula": "Fe3Si", "space_group": "Pm-3n", "share_of_atoms": 0.333, "formation_energy_eV_per_atom": -0.217, "structure_is_from": "our own calculations"}], "energy_above_that_mixture_meV_per_atom": 76}, "measured": ["Measured on Fe2CoSi (F-43m): saturation moment per atom 1.22 μB (polycrystal, 5 K, SQUID magnetometry at 5 T).", "Measured on Fe2CoSi (inverse Heusler Xa (Hg2CuTi type), F-43m): saturation moment per atom 1.248 μB."], "notes_on_the_results": {"notes": ["Another structure of this formula, one from the Materials Project in space group F-43m, lies 63 meV per atom below the crystal. That structure has a formation energy of −0.315 eV per atom and 10.8 Å³ per atom, and is listed with 4 atoms in its primitive cell. On its own mesh of k-points, that structure's gap is zero in r²SCAN.", "The Fe₃Si in the mixture lies 15 meV per atom below a measured form, which is in space group Fm-3m (COD 9015475)."]}, "run_times": {"relaxation_and_ground_state": ["The learned potential PET-OMat, first guess at the structure, which DFT may not use (4 atoms): 11 s on 4 vCPUs (AMD EPYC).", "r²SCAN single point, 20 runs: from 5 s (4 atoms, 980 k-points, light settings) to 27 s (8 atoms, 480 k-points, spin-polarised, light settings) on 4 vCPUs (AMD EPYC), summing to 4.2 min.", "r²SCAN single point, 5 runs (8 atoms, spin-polarised): from 8 s (512 k-points, light settings) to 18 s (8×8×8 k-mesh, light settings) on 16 vCPUs (AMD EPYC), summing to 63 s.", "r²SCAN relaxation, 4 runs (spin-polarised): from 8 s (4 atoms, 840 k-points, 6 steps) to 27 s (4 atoms, 4,608 k-points, 7 steps) on 16 vCPUs (AMD EPYC), summing to 57 s.", "r²SCAN single point with band energies (4 atoms, 4,608 k-points, bands at 732 k-points, spin-polarised): 20 s on 16 vCPUs (AMD EPYC).", "Together these used 55 vCPU-minutes."]}}